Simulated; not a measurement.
{"material": "Pm-3m Sr₃SnO(110) on I4₁/amd Sn(100)", "family": "joints between two conductors", "design": {"substrate": "Sn", "film": "Sr3SnO", "fit": 1}, "method": "One abrupt interface between two stoichiometric slabs in vacuum, at 0 K, with the film strained to the substrate. Indices are on the axes of each space group's standard setting. Each crystal was relaxed beforehand in r²SCAN+rVV10 in VASP. The learned potential PET-MAD ranked its faces and endings, and with D3 chose the arrangement, and but for magnetic metals and some other magnets set the film's thinning and inner displacements and each slab's far face, which DFT holds as they are. r²SCAN+rVV10 in our DFT code (PAW, 480 eV, dipole correction) relaxed up to 6 Å on each side of the interface, and the same atoms of each slab alone, for up to three pairs of endings. The values are those of the pair with the highest work of separation less the cost of its two cuts, which is the potential's less what the bare slabs gain in DFT.", "check_against_measurements": {"summary": "The works were compared with published values for 30 pairs. The 6 pairs of solid elements, whose values rest on estimated surface energies, were 0.27 J/m² off (root mean square), but the 24 of a metal on a carbide, nitride or boride, mostly measured as liquid drops and then raised by 28% (the median by which the solid metals' calculated surface energies exceed their liquids' measured surface tensions), were 1.3 J/m² too high on average, and their differences hardly beat predicting none (1.15 against 1.26 J/m²). The work functions of 41 faces, nearly all of elements, were 0.31 eV off, and 0.11 eV too low on average. Works between other compounds, and the distance, are unchecked. About a fifth of the library was added after this comparison: most of its magnets, ordered alloys and semimetals, every crystal of over 24 atoms, and those with Pr, Nd or a noble gas.", "properties": {"work of separation": {"bar": "missed, with an error in a change of 1.18 J/m², against a bar of 0.45 and 1.44 for predicting no change", "least_change_taken_as_resolved": "1.45 J/m²"}, "contact potential": {"bar": "missed, with an error in a change of 0.41 eV, against a bar of 0.30 and 0.82 for predicting no change", "least_change_taken_as_resolved": "0.45 eV"}}}, "warnings": ["Nothing tests how far the two crystals would react in time, or whether this interface could be grown. Other faces, endings or oxygen contents can give very different values."], "caution": "Some of these results are doubtful; see the notes after them.", "substrate": {"formula": "Sn", "space_group": "I4_1/amd", "lattice_lengths_A": [5.836, 5.836, 3.185], "face": "(100)", "cells_in_the_ending": 1, "outer_planes_before_relaxing": "Sn₂, Sn₂ at 2.9 Å", "bare_work_function_eV": 4.08}, "film": {"formula": "Sr3SnO", "space_group": "Pm-3m", "lattice_lengths_A": [5.131, 5.131, 5.131], "face": "(110)", "cells_in_the_ending": 1, "outer_planes_before_relaxing": "Sr, SrSnO at 1.8 Å (the cut goes through a plane of Sr₂, and leaves it partly filled, with Sr)", "on_the_relaxed_bare_face": "each element's outermost atom lies at a depth of 0.0 Å for Sr, 1.4 Å for O and 1.6 Å for Sn", "note": "The lattice lengths are the unstrained crystal's, and the bare levels the strained film's.", "bare_work_function_eV": 1.98}, "fit": "4 cells of Sr₃SnO(110) on 8 of Sn(100), with [1-1-2] along [02-1], in 148.7 Å² and 144 atoms; the film is strained by +4.7% and −4.7% in the plane and +0.5% along its normal", "values": {"work_of_separation_J_per_m2": 1.24, "shortest_distance_across_A": 2.84, "contact_potential_eV": -2.1}, "standard_errors": {}, "definitions": {"work_of_separation_J_per_m2": "The energy to part the interface into two relaxed slabs, with the film still strained.", "shortest_distance_across_A": "The shortest distance between an atom of the substrate and one of the film.", "contact_potential_eV": "The film's work function less the substrate's, on the bare faces that join."}, "search": ["the learned potential PET-MAD, with D3's dispersion, relaxed 32 placings, and has a work of separation of 1.19 J/m² for this one", "Sn ends, before relaxing and in one cell of its face, in Sn₂, Sn₂ at 2.9 Å", "Sr₃SnO ends, before relaxing and in one cell of its face, in Sr, SrSnO at 1.8 Å (the cut goes through a plane of Sr₂, and leaves it partly filled, with Sr)"], "other_endings": [], "bonding": "shortest distance across 2.84 Å (Sn–Sn, the film's atom first); contacts within 1.17 times their covalent radii and 0.7 Å of both atoms' shortest: Sn–Sn 2.7 per nm² at 2.84–3.16 Å, Sr–Sn 20.2 per nm² at 3.20–3.86 Å", "structure": {"cell_A": [[3.185, 11.673, 0.0], [-12.741, 0.0, 0.0], [0.0, 0.0, 38.4]], "symbols": "Sn Sn Sn Sn Sn Sn Sn Sn Sn Sn Sn Sn Sn Sn Sn Sn Sn Sn Sn Sn Sn Sn Sn Sn Sn Sn Sn Sn Sn Sn Sn Sn Sn Sn Sn Sn Sn Sn Sn Sn Sn Sn Sn Sn Sn Sn Sn Sn Sn Sn Sn Sn Sn Sn Sn Sn Sn Sn Sn Sn Sn Sn Sn Sn Sr Sr Sn O Sr Sr Sr Sn O Sr Sr Sr Sn O Sr Sr Sr Sn O Sr Sr Sr Sn O Sr Sr Sr Sn O Sr Sr Sr Sn O Sr Sr Sr Sn O Sr Sr Sr Sn O Sr Sr Sr Sn O Sr Sr Sr Sn O Sr Sr Sr Sn O Sr Sr Sr Sn O Sr Sr Sr Sn O Sr Sr Sr Sn O Sr Sr Sr Sn O Sr", "substrate_atoms": 64, "positions_from_the_learned_potential_A": [[-6.81, 2.92, 6.86], [-9.99, 0.0, 6.9], [-5.42, 11.67, 9.62], [-8.13, 2.92, 9.6], [-7.1, 2.98, 12.57], [-9.57, 0.06, 12.49], [-8.51, 0.08, 15.49], [-8.24, 3.16, 15.36], [-6.81, 8.76, 6.86], [-9.99, 5.84, 6.9], [-8.61, 5.84, 9.62], [-8.13, 8.75, 9.6], [-7.25, 8.74, 12.52], [-9.9, 5.7, 12.34], [-8.49, 6.26, 14.86], [-7.55, 8.66, 16.57], [-3.62, 2.92, 6.86], [-6.81, 0.0, 6.9], [-2.24, 11.67, 9.62], [-4.95, 2.92, 9.6], [-4.0, 2.98, 12.73], [-6.53, 0.07, 12.9], [-5.71, 0.09, 16.34], [-4.92, 2.93, 15.62], [-3.62, 8.76, 6.86], [-6.81, 5.84, 6.9], [-5.42, 5.84, 9.62], [-4.95, 8.75, 9.6], [-3.65, 8.81, 12.29], [-6.36, 5.86, 12.54], [-5.13, 6.04, 15.43], [-5.34, 8.93, 14.7], [-0.44, 2.92, 6.86], [-3.62, 0.0, 6.9], [0.95, 11.67, 9.62], [-1.76, 2.92, 9.6], [-0.56, 2.82, 12.45], [-3.56, 0.01, 12.33], [-1.99, 1.24, 14.52], [-1.99, 3.28, 16.71], [-0.44, 8.76, 6.86], [-3.62, 5.84, 6.9], [-2.24, 5.84, 9.62], [-1.76, 8.75, 9.6], [-0.67, 8.8, 12.68], [-3.27, 5.87, 12.77], [-2.14, 6.21, 15.58], [-1.23, 9.16, 15.49], [-9.99, 2.92, 6.86], [-0.44, 0.0, 6.9], [-8.61, 11.67, 9.62], [-11.32, 2.92, 9.6], [-10.32, 2.88, 13.19], [-9.36, 11.44, 12.8], [-9.12, 11.1, 15.74], [0.27, 4.56, 15.12], [-9.99, 8.76, 6.86], [-0.44, 5.84, 6.9], [0.95, 5.84, 9.62], [1.42, 8.75, 9.6], [-10.32, 8.63, 12.62], [-0.22, 5.86, 12.48], [-10.75, 6.21, 16.74], [1.71, 8.86, 15.48], [-1.32, 5.73, 31.54], [-10.51, 5.22, 30.28], [-0.16, 8.25, 29.95], [-0.07, 4.13, 30.15], [-3.34, 8.2, 28.43], [-0.95, 5.24, 28.13], [-0.27, 8.3, 26.42], [-10.55, 5.27, 26.47], [-2.22, 6.79, 26.41], [-1.04, 5.33, 24.62], [-3.42, 8.25, 24.62], [-10.61, 5.36, 22.84], [-0.21, 8.19, 22.8], [0.19, 3.88, 22.84], [-3.36, 8.13, 21.07], [-1.02, 5.38, 20.84], [-0.24, 8.1, 18.74], [-10.49, 5.17, 19.37], [-2.39, 6.93, 19.25], [-3.77, 8.57, 17.61], [-10.08, 8.65, 31.54], [-6.53, 8.14, 30.28], [-8.92, 11.16, 29.95], [-8.82, 7.05, 30.15], [0.64, 11.12, 28.43], [-9.71, 8.16, 28.13], [-9.03, 11.22, 26.42], [-6.57, 8.19, 26.47], [1.77, 9.71, 26.41], [-9.79, 8.25, 24.62], [0.56, 11.17, 24.62], [-6.67, 8.3, 22.78], [-8.97, 11.13, 22.77], [-8.59, 6.76, 22.86], [0.6, 11.02, 21.08], [-9.88, 8.2, 20.78], [-8.85, 10.96, 19.06], [-6.64, 8.18, 19.34], [1.61, 9.81, 19.27], [0.6, 11.41, 17.58], [-5.3, 2.81, 31.54], [-1.75, 2.3, 30.28], [-4.15, 5.33, 29.95], [-4.05, 1.21, 30.15], [-7.32, 5.28, 28.43], [-4.94, 2.32, 28.13], [-4.25, 5.38, 26.42], [-1.79, 2.36, 26.47], [-6.2, 3.87, 26.41], [-5.02, 2.41, 24.62], [-7.4, 5.33, 24.62], [-1.8, 2.43, 22.79], [-4.17, 5.28, 22.8], [-3.79, 0.95, 22.83], [-7.3, 5.16, 21.12], [-4.93, 2.43, 20.84], [-4.03, 5.14, 18.77], [-1.57, 2.36, 19.38], [-6.26, 3.9, 19.31], [-7.47, 5.35, 17.77], [-6.1, 11.57, 31.54], [-2.54, 11.05, 30.28], [-8.13, 2.41, 29.95], [-4.84, 9.97, 30.15], [-11.31, 2.36, 28.43], [-5.73, 11.08, 28.13], [-8.23, 2.46, 26.42], [-2.58, 11.11, 26.47], [-10.18, 0.95, 26.41], [-5.81, 11.17, 24.62], [-11.39, 2.41, 24.62], [-2.65, 11.21, 22.8], [-8.15, 2.35, 22.81], [-4.62, 9.71, 22.81], [-11.21, 2.34, 21.0], [-5.76, 11.19, 20.84], [-7.86, 2.03, 18.72], [-2.46, 11.12, 19.31], [-10.19, 1.04, 19.21], [-11.18, 2.33, 17.33]], "relaxed_positions_A": [[-6.81, 2.92, 6.86], [-9.99, 0.0, 6.9], [-5.42, 11.67, 9.62], [-8.13, 2.92, 9.6], [-7.12, 2.95, 12.58], [-9.59, 0.01, 12.53], [-8.75, 0.05, 15.56], [-8.22, 3.14, 15.37], [-6.81, 8.76, 6.86], [-9.99, 5.84, 6.9], [-8.61, 5.84, 9.62], [-8.13, 8.75, 9.6], [-7.27, 8.73, 12.51], [-9.93, 5.69, 12.31], [-8.56, 6.21, 14.88], [-7.59, 8.67, 16.6], [-3.62, 2.92, 6.86], [-6.81, 0.0, 6.9], [-2.24, 11.67, 9.62], [-4.95, 2.92, 9.6], [-4.02, 2.97, 12.76], [-6.48, 0.06, 12.91], [-5.82, 0.06, 16.26], [-4.96, 2.91, 15.67], [-3.62, 8.76, 6.86], [-6.81, 5.84, 6.9], [-5.42, 5.84, 9.62], [-4.95, 8.75, 9.6], [-3.65, 8.82, 12.27], [-6.38, 5.86, 12.54], [-5.22, 6.02, 15.42], [-5.36, 8.91, 14.68], [-0.44, 2.92, 6.86], [-3.62, 0.0, 6.9], [0.95, 11.67, 9.62], [-1.76, 2.92, 9.6], [-0.54, 2.81, 12.48], [-3.5, 0.01, 12.34], [-2.02, 1.33, 14.59], [-2.07, 3.32, 16.82], [-0.44, 8.76, 6.86], [-3.62, 5.84, 6.9], [-2.24, 5.84, 9.62], [-1.76, 8.75, 9.6], [-0.69, 8.8, 12.72], [-3.29, 5.87, 12.75], [-2.23, 6.27, 15.58], [-1.23, 9.17, 15.53], [-9.99, 2.92, 6.86], [-0.44, 0.0, 6.9], [-8.61, 11.67, 9.62], [-11.32, 2.92, 9.6], [-10.29, 2.86, 13.14], [-9.47, 11.47, 12.73], [-9.14, 11.18, 15.69], [0.14, 4.56, 15.18], [-9.99, 8.76, 6.86], [-0.44, 5.84, 6.9], [0.95, 5.84, 9.62], [1.42, 8.75, 9.6], [-10.32, 8.6, 12.67], [-0.22, 5.86, 12.53], [-10.8, 6.19, 16.79], [1.72, 8.87, 15.53], [-1.33, 5.74, 31.55], [-10.52, 5.23, 30.29], [-0.18, 8.26, 29.97], [-0.08, 4.14, 30.17], [-3.36, 8.21, 28.44], [-0.97, 5.25, 28.15], [-0.28, 8.31, 26.44], [-10.56, 5.28, 26.48], [-2.23, 6.8, 26.43], [-1.05, 5.34, 24.63], [-3.44, 8.26, 24.64], [-10.63, 5.38, 22.85], [-0.22, 8.2, 22.85], [0.18, 3.88, 22.88], [-3.36, 8.14, 21.08], [-1.02, 5.37, 20.82], [-0.25, 8.11, 18.74], [-10.48, 5.17, 19.42], [-2.39, 6.91, 19.29], [-3.82, 8.62, 17.6], [-10.09, 8.66, 31.55], [-6.54, 8.15, 30.29], [-8.94, 11.17, 29.97], [-8.84, 7.06, 30.17], [0.63, 11.13, 28.44], [-9.73, 8.17, 28.15], [-9.04, 11.23, 26.44], [-6.58, 8.2, 26.48], [1.75, 9.72, 26.43], [-9.81, 8.26, 24.63], [0.55, 11.18, 24.64], [-6.68, 8.3, 22.8], [-8.97, 11.13, 22.81], [-8.6, 6.77, 22.9], [0.6, 11.03, 21.08], [-9.88, 8.21, 20.78], [-8.85, 10.98, 19.04], [-6.63, 8.16, 19.38], [1.61, 9.83, 19.29], [0.54, 11.43, 17.58], [-5.31, 2.82, 31.55], [-1.76, 2.31, 30.29], [-4.16, 5.34, 29.97], [-4.06, 1.22, 30.17], [-7.34, 5.29, 28.44], [-4.95, 2.33, 28.15], [-4.26, 5.39, 26.44], [-1.8, 2.36, 26.48], [-6.21, 3.88, 26.43], [-5.03, 2.42, 24.63], [-7.42, 5.34, 24.64], [-1.81, 2.44, 22.82], [-4.19, 5.29, 22.84], [-3.81, 0.96, 22.87], [-7.31, 5.14, 21.14], [-4.92, 2.43, 20.84], [-4.07, 5.18, 18.78], [-1.56, 2.31, 19.44], [-6.27, 3.9, 19.33], [-7.52, 5.36, 17.79], [-6.11, 11.58, 31.55], [-2.56, 11.06, 30.29], [-8.14, 2.42, 29.97], [-4.86, 9.98, 30.17], [-11.32, 2.37, 28.44], [-5.75, 11.09, 28.15], [-8.24, 2.47, 26.44], [-2.6, 11.12, 26.48], [-10.19, 0.96, 26.43], [-5.83, 11.18, 24.63], [-11.4, 2.42, 24.64], [-2.66, 11.22, 22.81], [-8.16, 2.35, 22.87], [-4.63, 9.71, 22.85], [-11.21, 2.32, 21.02], [-5.75, 11.18, 20.84], [-7.83, 1.99, 18.7], [-2.45, 11.09, 19.35], [-10.18, 1.04, 19.25], [-11.18, 2.37, 17.35]], "largest_force_eV_per_A": 0.016}, "notes_on_the_results": {"warnings": ["Sr₃SnO has few states at its Fermi level, which its faces, strain or doping can therefore move, and it's calculated without spin–orbit coupling.", "The joined cell has rearranged, moving an atom of Sn in Sn by 2.2 Å, and another search could end elsewhere.", "In the joined cell, through much of the slab of Sn, some distances between neighbours have changed by about 0.4 Å beyond any strain, so it may no longer have the structure that is named."]}, "run_times": ["structure search with the learned potential PET-MAD and D3 (144 atoms): 181 s on 16 vCPUs (Intel Xeon).", "r²SCAN+rVV10 relaxation of a slab in our DFT code, 2 runs (64 to 144 atoms): 54 to 993 s each on 16 vCPUs (AMD EPYC, Intel Xeon).", "r²SCAN+rVV10 single point of a slab in our DFT code (144 atoms): 451 s on 60 vCPUs (Intel Xeon).", "r²SCAN+rVV10 single point of a slab in our DFT code (64 atoms): 204 s on 16 vCPUs (Intel Xeon).", "r²SCAN+rVV10 relaxation of a slab in our DFT code (80 atoms): 364 s on 16 vCPUs (Intel Xeon).", "r²SCAN+rVV10 single point of a slab in our DFT code (80 atoms): 697 s on 16 vCPUs (AMD EPYC)."]}